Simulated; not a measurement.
{"formula": "InVF6", "space_group": "R-3", "property": "refractive index and optical absorption", "method": {"name": "r²SCAN+U by independent particles, moved to HSE06's gap, without excitons, local fields, phonons or spin–orbit coupling", "program": "dft", "known_error": "We have no test on magnets, and in our tests on 54 other crystals with direct gaps over 1.2 eV, it missed the refractive index measured below the gap by 3% on average."}, "notes": ["In a magnet one shift for all transitions is crude, and those within an ion's own shell, which colour many such crystals, are missing.", "Spin–orbit coupling, which is left out, may change the gap and this spectrum.", "The onsets share the error of HSE06's gap. In our tests on 44 magnetic insulators of 3d metals, HSE06 missed the measured gap, mostly an edge of absorption, by 0.7 eV on average, and was usually too wide.", "The remaining notes are on the crystal's structure and ground state.", "In our tests on five chlorides and bromides, the gap in r²SCAN with a U was up to 1.5 eV too narrow. We have tested no fluoride, whose gap may be several eV too narrow.", "r²SCAN+U can choose the wrong magnetic order, or give one to a crystal that really has none."], "caution": "The crystal's structure or ground state is in some doubt; see the notes after the results.", "structure": {"cell": {"a": 5.184, "c": 13.989}, "sites": [["In", "3a", 0, 0, 0], ["V", "3b", 0, 0, 0.5], ["F", "18f", 0.0454, 0.3475, 0.0859]], "relaxed_in": "r²SCAN+U (U = 1 eV on V)", "starting_structure": "a calculated one from the Open Quantum Materials Database"}, "values": {"refractive_index_at_long_wavelengths": 1.5, "electronic_permittivity": 2.25, "refractive_index_at_589_nm": 1.51, "birefringence_at_long_wavelengths": 0.001, "birefringence_at_589_nm": 0.002, "abbe_number": 65, "onset_of_direct_absorption_at_1_per_μm_eV": 5.26, "onset_above_band_gap_eV": 1.53, "onset_of_direct_absorption_at_10_per_μm_eV": 7.4, "direct_absorption_at_589_nm_per_μm": 0, "efficiency_of_an_ideal_solar_cell_0.5_μm_thick_by_direct_absorption_percent": 0.1}, "ground_state": {"method": "r²SCAN+U", "program": "dft", "energy_above_hull_meV_per_atom": 1, "magnetic_order": "ferromagnetic", "kind_of_order_is_decided_in_this_method": false}, "notes_on_the_results": {"notes": ["Every transition is moved up by 1.86 eV, which makes the least direct gap 3.77 eV, as in HSE06. The band gap in HSE06 is 3.73 eV, and without phonons nothing is absorbed between the two.", "The transition across r²SCAN+U's least direct gap, at Γ, is forbidden or nearly so: its Kane energy 2|p|²/m is under 0.01 eV. No transition at that point up to 3.0 eV higher has a mean Kane energy of 1 eV.", "Direct absorption that is under 1 per μm, but can still matter in a thick piece, begins at the least direct gap of 3.77 eV.", "The polarisations' onsets lie close together: their spread, from where one reaches 1 per μm to where all do, is 0.01 eV.", "Up to 11 eV, the mean ε₂, smoothed by 0.1 eV, has peaks of 0.24 at 5.6 eV, 0.92 at 7.6 eV and 1.9 at 9.4 eV.", "The remaining notes are on the crystal's structure and ground state.", "The magnetic order is undecided, since the lowest states are too close to rank with confidence."]}, "run_times": {"this_property": ["HSE06 single point (8 atoms, 4×4×4 k-mesh, spin-polarised): 12 s on 16 vCPUs (AMD EPYC).", "r²SCAN+U single point with independent-particle optics (8 atoms, 8×8×8 k-mesh, 65 bands, k·p interpolation between the k-points, spin-polarised): 19 s on 16 vCPUs (AMD EPYC).", "r²SCAN+U single point with independent-particle optics (8 atoms, 8×8×8 k-mesh, 1 k-point for the optics, 17 empty bands, spin-polarised): 17 s on 16 vCPUs (Intel Xeon).", "Together these used 13 vCPU-minutes."]}}